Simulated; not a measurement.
{"title": "Selective deposition: binding and first reactions of SiMe₃(NMe₂) [(dimethylamino)trimethylsilane] on GaN(0001), with OH on three in four of the top Ga atoms and H₂O on the rest", "notation": "A star marks what is bound to the surface. Me is methyl and NMe₂ is dimethylamido.", "series": [{"series": "Selective deposition: SiMe₃(NMe₂) [(dimethylamino)trimethylsilane] on each surface", "what_changes": "the surface"}, {"series": "Selective deposition: each inhibitor on GaN(0001), with OH on three in four of the top Ga atoms and H₂O on the rest", "what_changes": "the inhibitor"}], "method": {"slab": "The slab was cut from the bulk crystal, with 4 bilayers, and H on three in four of the back's N atoms, which fills its bands. The lowest 2 bilayers and those H are held. The top's arrangement is the lowest in DFT of several that annealing with the learned potential PET-MAD-S proposed. For this record DFT relaxed all but the 57 held atoms of the slab's 132 (Ga₄₈N₄₈H₂₄O₁₂), in a periodic cell of 11.01 by 11.01 Å at 120° (1.05 nm²) that is 32.5 Å high.", "dft": "Plane-wave PAW DFT, with a cutoff of 540 eV (around which the plane waves fade out), a 2×2 mesh of k-points shifted from Γ by 0.5 and 0.5 of a step, Gaussian smearing of 0.01 eV and a dipole correction. Each gas is one molecule in a box, at the same cutoff. Structures were converged on r²SCAN+rVV10's own forces, to 0.03 eV/Å unless a doubt says otherwise, by our optimiser, in which a learned potential only chooses the next point. Each energy is then a single point with a search for lower electronic states, magnetic ones included. The values in HSE06-D3(BJ), optB88-vdW, rev-vdW-DF2 and ωB97M-V are such single points on r²SCAN+rVV10's structures, and not those methods' own minima or saddles.", "search_for_poses": "Poses of the whole molecule were proposed by the learned potential PET-MAD-S 1.6.0 and another learned potential, from 240 starts and by brief heating. DFT relaxed 7 of the lowest. The bound state is the lowest that stayed whole, of those and of the reactions' own starts, and a lower one may exist.", "search_for_reactions": "The sorts of reaction were chosen by rule, from the molecule's groups and the face's sites. Each was searched with the potential PET-MAD (PET-MAD-S 1.6, learned from r²SCAN without spin), with D3(BJ) added, from many docked starts at a few sites of each kind and from the lowest poses, by climbing from half-made bonds and by driving them. A second search with a learned potential proposed further paths. DFT followed the likeliest paths of the likeliest sorts, going by their tops and by how firmly their products are held. A product is its own path's, and a lower one may lie at another site. A saddle has a negative curvature in DFT, and was followed down on both sides. No barrier was searched for between the gas, the bound state and a path's own start. A lower path, or another reaction altogether, may exist.", "warnings": "The optimiser's points go through the program's interface for dynamics, which can warn of a trajectory's energy whenever the search jumps to an unrelated structure. A real change of electronic state at a given structure shows against its single point, and is then listed as a doubt.", "states": "All of these are r²SCAN+rVV10's, unless a key names another method. An atom's number is its place in the cell, and a bonded neighbour is any atom within about 1.3 times the sum of the covalent radii, which at a saddle can be a mere contact. Energies count from the surface before the step, with any arriving gas far away. An imaginary wavenumber is from DFT's curvature along a direction that the optimiser's model gave, so its size is a lower limit. A slab's gap and edges are those of the whole thin slab at its k-points, surface states and underside included, so they aren't the material's own. Those points omit Γ, so they can overstate even the slab's gap, and serve only to compare states. Where a molecule has no bound empty level, its LUMO is a state of its box. The dipole is the whole cell's, and is positive where its positive end is on top. Positions are those of the molecule and the atoms that hold it, with the vacuum along +z."}, "known_errors": ["This method's transition states missed our check against measurements: r²SCAN+rVV10 put 18 of 19, mostly of small molecules on silicon and metals, lower against the gas than experiments do, and was off by 0.38 eV on average (76% of their mean size, or 3.7 decades in a rate at 250 °C), and rev-vdW-DF2 by 0.30 eV (59%). A second check judged r²SCAN+rVV10's mean errors by pass marks that we fixed beforehand. Its measurements are mostly of small molecules, and its desorptions mostly of weakly bound ones, near 200 K. The 55 free-energy barriers to desorption from metals were 22% off, mostly too high, which passes, but is no better than guessing one value for all (rev-vdW-DF2 was 30% off, mostly too low, and misses). Without Au and Ag r²SCAN+rVV10's error is 32%, which would miss. The 31 on bare oxides and graphite were 18% off, which passes (rev-vdW-DF2 was 29% off, and misses). The 20 prefactors of desorption were 1.5 decades off, mostly too high, which only just passes, but is no better than guessing one value for all. The 16 free-energy barriers to a first reaction on metals were 26% off, mostly too low, which misses (rev-vdW-DF2 was 26% off, mostly too low, and misses). The 14 free-energy barriers to a layer's decomposition on metals were 51% off, mostly too high, which misses, and is no better than guessing one value for all (rev-vdW-DF2 was 50% off, and misses). The worst was four times too high, in a perfect layer that left its fragments no free site, and 3 more layers gave no value. The 10 chances that a precursor reacts at a collision were 4.2 decades off, too high in 8, which misses, and is no better than guessing one value for all (rev-vdW-DF2 was 4.0 decades off, too high in 8, and misses). About half of those references are our estimates from the dose that saturates a face, whereas the calculation is for its best site. The 12 chances that H₂ or CH₄ reacts at a collision with a metal were 1.6 decades off, too high in 12, which passes (rev-vdW-DF2 was 1.0 decades off, too high in 10, and passes). The 43 full layers' densities were 27% off, which misses. On metals the outcome was right for 42 of 43 molecules that react on heating, and 18 of 27 that leave whole, which misses. Another 5 of its slowest cases hadn't ended. No rate was checked for a precursor of Mo, Ru or Hf, on a native oxide, or for any precursor on a layer.", "In r²SCAN+rVV10, 39 bound states moved by 0.02 eV on average (1% of the binding), and by 0.2 eV at most. The tops of 34 fastest reactions moved by 0.11 eV (11% of the barrier): four were lower by 0.1 to 0.5 eV, and three were higher, the worst by 0.8 and 1.2 eV. Once a slower reaction's top fell by 0.5 eV, which made it the fastest. Both searches share their potentials and their rules for sites, so they can miss the same path.", "Outside the rates, energies are electronic ones, extrapolated to no smearing, with no zero-point, thermal or entropy terms and no spin–orbit coupling. They hold for this slab and coverage, and the slab's size wasn't varied for this case.", "The face is one ideal slab, without steps, defects or impurities other than any that its description names, and it carries one such molecule in each cell.", "These are calculated steps on ideal slabs, and no forecast of whether or where a film grows, even where the methods agree. A rule that we built on such steps called 22 of 50 published cases of selective deposition rightly (44%), where always saying “no selectivity” gets 25.", "The GaN slab isn't in its lowest form. The values here count from the slab as it was prepared, unless they say otherwise."], "doubts": ["The slab is undoped, so the field of the crystal's spontaneous polarisation isn't screened by carriers."], "binding": {"value": {"quantity": "adsorption energy, which is negative where it binds. With its sign turned it's the barrier to desorption, if none lies in the way of adsorption", "eV": {"r²SCAN+rVV10": -0.67, "HSE06-D3(BJ)": -0.67, "optB88-vdW": -0.78, "rev-vdW-DF2": -0.57, "ωB97M-V": -0.66}, "agreement": "The slab's 5 methods with dispersion agree on the sign, and span 0.21 eV, or 31% of r²SCAN+rVV10's value."}, "relaxed_poses_above_the_lowest_in_r²SCAN+rVV10_eV": "0.00 (it reacted), 0.23, 0.24, 0.26, 0.26, 0.26, 0.26. These are the relaxations' own energies, before any search for a lower magnetic state.", "held_by": "1 hydrogen bond between its N and the face's H", "shortest_distances_Å": {"its N to the face's H": 1.92}, "states": {"the surface alone": {"bonded_neighbours_Å": {"H126": "O125 0.96"}, "bader_charges_e": {"H126": 0.59}, "gap_eV": {"r²SCAN+rVV10": 3.03, "HSE06-D3(BJ)": 3.76}, "band_edges_from_the_vacuum_eV": {"r²SCAN+rVV10": {"highest_filled": -6.6, "lowest_empty": -3.56}, "HSE06-D3(BJ)": {"highest_filled": -7.2, "lowest_empty": -3.44}}, "dipole_e_Å": -1.27}, "the free molecule": {"bonded_neighbours_Å": {"Si133": "N147 1.73, C134 1.87, C138 1.87, C142 1.88", "N147": "C146 1.45, C148 1.45, Si133 1.73", "C148": "H152 1.09, H154 1.10, H153 1.10, N147 1.45"}, "bader_charges_e": {"Si133": 3.02, "N147": -1.51, "C148": 0.4}, "homo_lumo_gap_eV": {"r²SCAN+rVV10": 4.76, "HSE06-D3(BJ)": 5.12}}, "the bound molecule": {"bonded_neighbours_Å": {"H126": "O125 0.98", "Si133": "N147 1.76, C142 1.86, C138 1.86, C134 1.87", "N147": "C146 1.46, C148 1.46, Si133 1.76", "C148": "H152 1.09, H154 1.10, H153 1.10, N147 1.46"}, "bader_charges_e": {"H126": 0.62, "Si133": 3.0, "N147": -1.47, "C148": 0.36, "sum over the atoms from the gas": 0.05}, "gap_eV": {"r²SCAN+rVV10": 2.34, "HSE06-D3(BJ)": 3.13}, "dipole_e_Å": -1.02}}, "vibrations": {"method": "r²SCAN+rVV10, harmonic, with imaginary wavenumbers written as negative", "moving_atoms": "C5H16NSi", "zero_point_energy_less_the_reactants_eV": 0.04, "wavenumbers_per_cm": [3224, 3125, 3117, 3097, 3096, 3094, 3092, 3090, 3087, 3035, 3024, 3022, 3021, 3013, 2943, 2937, 1511, 1495, 1493, 1481, 1469, 1460, 1456, 1451, 1448, 1445, 1440, 1429, 1276, 1270, 1265, 1261, 1170, 1161, 1116, 1071, 994, 962, 860, 854, 850, 768, 763, 748, 691, 684, 664, 658, 584, 398, 352, 331, 269, 260, 235, 216, 214, 196, 178, 169, 165, 147, 108, 86, 66, 53, 44, 30, 25]}, "positions_Å": "O125 2.42 9.44 17.19; H126 1.84 9.33 17.98; Si133 1.71 7.96 20.70; C134 1.63 8.23 22.55; H135 0.67 8.66 22.86; H136 1.74 7.28 23.09; H137 2.42 8.90 22.90; C138 0.33 6.82 20.18; H139 0.50 5.82 20.60; H140 0.31 6.71 19.09; H141 -0.65 7.15 20.51; C142 3.36 7.25 20.24; H143 3.45 7.15 19.16; H144 3.46 6.25 20.67; H145 4.20 7.84 20.60; C146 0.19 10.13 20.00; N147 1.50 9.50 19.85; C148 2.56 10.48 20.08; H149 -0.60 9.42 19.74; H150 0.10 10.98 19.32; H151 0.01 10.50 21.02; H152 3.54 10.03 19.92; H153 2.53 10.91 21.09; H154 2.45 11.31 19.37"}, "reactions": [{"sort": "a reaction in which the face's O–H bond parts", "equation": "SiMe₃(NMe₂) → SiC₅H₁₅N(H)*, with what it took from the face in brackets", "reacting_bonds": {"where_the_path's_search_began": "as in a pose that reacted while it was relaxed", "bonds_to_form": ["N147–H121"], "bonds_to_break": ["O120–H121"]}, "outcome": "No barrier was found along this path. DFT followed it downhill to the reacted state. It starts 0.44 eV below the reactants apart, with the gas's nearest atom 2.4 Å from one of the surface's.", "values": [{"quantity": "reaction energy with all the products on the surface, from the reactants apart", "eV": {"r²SCAN+rVV10": -0.9, "HSE06-D3(BJ)": -0.86, "optB88-vdW": -1.01, "rev-vdW-DF2": -0.78, "ωB97M-V": -0.88}, "agreement": "The slab's 5 methods with dispersion agree on the sign, and span 0.23 eV, or 26% of r²SCAN+rVV10's value."}], "states": [{"state": "the path's start", "is": "no minimum, but the point from which DFT's free relaxation began, as the potential's search placed it", "energy_eV": -0.44, "lengths_Å": {"N147–H121": 2.92, "O120–H121": 1.0}}, {"state": "the path's end", "is": "a minimum", "energy_eV": -0.9, "lengths_Å": {"N147–H121": 1.08, "O120–H121": 1.57}, "bonded_neighbours_Å": {"O120": "H130 0.98, Ga91 1.84", "H121": "N147 1.08", "N147": "H121 1.08, C148 1.49, C146 1.49, Si133 1.85"}, "bader_charges_e": {"O120": -1.28, "H121": 0.54, "N147": -1.4, "sum over the atoms from the gas": 0.32}, "gap_eV": {"r²SCAN+rVV10": 3.03, "HSE06-D3(BJ)": 3.76}, "dipole_e_Å": -0.36}], "positions_Å": {"the path's end": "Ga91 4.62 4.79 15.40; O120 4.86 4.96 17.22; H121 4.26 5.55 18.55; H130 5.79 5.27 17.33; Si133 5.49 5.48 20.61; C134 6.37 3.94 20.09; H135 6.79 4.04 19.08; H136 7.19 3.76 20.78; H137 5.73 3.06 20.10; C138 6.48 7.01 20.28; H139 7.48 6.89 20.72; H140 6.04 7.92 20.70; H141 6.63 7.14 19.20; C142 4.91 5.38 22.38; H143 4.29 6.23 22.67; H144 5.78 5.37 23.03; H145 4.34 4.47 22.58; C146 3.01 4.50 19.76; N147 3.96 5.64 19.58; C148 3.25 6.93 19.80; H149 3.52 3.57 19.50; H150 2.18 4.64 19.06; H151 2.65 4.47 20.78; H152 3.94 7.75 19.62; H153 2.89 6.97 20.83; H154 2.43 6.98 19.09"}}, {"sort": "exchange of its NMe₂ with the face's O–H", "equation": "O–H* + SiMe₃(NMe₂) → O–SiMe₃* + HNMe₂", "reacting_bonds": {"where_the_path's_search_began": "at an OH bonded to one Ga, with that group's own hydrogen", "bonds_to_form": ["H128–N147", "Si133–O127"], "bonds_to_break": ["O127–H128"], "bonds_free_to_break_or_stay": ["Si133–N147"]}, "outcome": "Two saddles were found on the path. The energy with all the products on the surface is that of intermediate 2, which lies below the path's end.", "doubts": ["Some of these results are doubtful; see the notes after them."], "values": [{"quantity": "barrier, from the bound molecule to the highest saddle", "eV": {"r²SCAN+rVV10": 1.27, "HSE06-D3(BJ)": 1.36, "optB88-vdW": 1.35, "rev-vdW-DF2": 1.36, "ωB97M-V": 1.31}, "agreement": "The slab's 5 methods with dispersion span 0.09 eV, or 7% of r²SCAN+rVV10's value."}, {"quantity": "energy of the highest saddle, from the reactants apart", "eV": {"r²SCAN+rVV10": 0.6, "HSE06-D3(BJ)": 0.69, "optB88-vdW": 0.57, "rev-vdW-DF2": 0.78, "ωB97M-V": 0.66}, "agreement": "The slab's 5 methods with dispersion agree on the sign, and span 0.21 eV, or 35% of r²SCAN+rVV10's value."}, {"quantity": "reaction energy with all the products on the surface, from the reactants apart", "eV": {"r²SCAN+rVV10": -1.29, "HSE06-D3(BJ)": -1.3, "optB88-vdW": -1.35, "rev-vdW-DF2": -1.07, "ωB97M-V": -1.26}, "agreement": "The slab's 5 methods with dispersion agree on the sign, and span 0.28 eV, or 22% of r²SCAN+rVV10's value."}, {"quantity": "reaction energy with the by-product in the gas, from the reactants apart", "eV": {"r²SCAN+rVV10": -0.62, "HSE06-D3(BJ)": -0.66, "optB88-vdW": -0.59, "rev-vdW-DF2": -0.44, "ωB97M-V": -0.63}, "agreement": "The slab's 5 methods with dispersion agree on the sign, and span 0.22 eV, or 35% of r²SCAN+rVV10's value."}, {"quantity": "desorption energy of the by-product, which includes the surface's relaxation afterwards, with no barrier searched for", "eV": {"r²SCAN+rVV10": 0.67, "HSE06-D3(BJ)": 0.64, "optB88-vdW": 0.75, "rev-vdW-DF2": 0.63, "ωB97M-V": 0.63}, "agreement": "The slab's 5 methods with dispersion agree on the sign, and span 0.12 eV, or 18% of r²SCAN+rVV10's value."}], "notes": ["Where two minima follow each other on the path, the saddle between them wasn't located. They can differ in conformation or in bonding."], "states": [{"state": "saddle 2", "is": "a saddle", "energy_eV": 0.6, "lengths_Å": {"H128–N147": 1.02, "Si133–O127": 1.79, "O127–H128": 2.34, "Si133–N147": 2.08}, "angles_deg": {"O127–H128–N147": 93, "Si133–N147–H128": 107, "H128–O127–Si133": 76, "N147–Si133–O127": 84}, "imaginary_wavenumber_per_cm": 62, "bonded_neighbours_Å": {"O127": "Si133 1.79, Ga94 1.84", "H128": "N147 1.02", "Si133": "O127 1.79, C134 1.89, C142 1.95, C138 1.96, N147 2.08", "N147": "H128 1.02, C146 1.48, C148 1.48, Si133 2.08"}, "bader_charges_e": {"O127": -1.49, "H128": 0.44, "Si133": 3.0, "N147": -1.19}, "gap_eV": {"r²SCAN+rVV10": 2.11, "HSE06-D3(BJ)": 2.8}, "dipole_e_Å": -1.25}, {"state": "the surface after the step", "is": "a minimum", "lengths_Å": {"Si133–O127": 1.64}, "bonded_neighbours_Å": {"O127": "Si133 1.64, Ga94 1.81", "Si133": "O127 1.64, C142 1.86, C138 1.88, C134 1.88"}, "bader_charges_e": {"O127": -1.55, "Si133": 3.06}, "gap_eV": {"r²SCAN+rVV10": 3.02, "HSE06-D3(BJ)": 3.75}, "band_edges_from_the_vacuum_eV": {"r²SCAN+rVV10": {"highest_filled": -6.52, "lowest_empty": -3.5}, "HSE06-D3(BJ)": {"highest_filled": -7.13, "lowest_empty": -3.38}}, "dipole_e_Å": -1.23}, {"state": "the products together on the surface", "bonded_neighbours_Å": {"O127": "Si133 1.64, Ga94 1.82", "H128": "N147 1.02", "Si133": "O127 1.64, C142 1.86, C134 1.88, C138 1.88", "N147": "H128 1.02, C148 1.46, C146 1.46"}, "bader_charges_e": {"O127": -1.55, "H128": 0.38, "Si133": 3.06, "N147": -1.06}, "gap_eV": {"r²SCAN+rVV10": 2.61, "HSE06-D3(BJ)": 3.45}, "dipole_e_Å": -1.08}], "notes_on_the_results": {"doubts": ["At saddle 2 none of the step's own bonds is clearly forming or breaking: each is either well beyond a bond's length or little changed by the unstable mode, in which H152 moves most. So it's either a very loose saddle or that of another motion on the way, such as a group's turning. Values that rest on it are this path's, and a better path may lie lower."]}}], "rates": {"about": "Rates are by transition-state theory, from each named method's energies on r²SCAN+rVV10's structures, with a value for each temperature. The spread is the range of the methods' logarithms. rev-vdW-DF2 and optB88-vdW are close kin, so their agreement shows little. Gases are ideal, with their translation, rigid rotation, symmetry number and spin. Calculated vibrations are r²SCAN+rVV10's harmonic ones, of the whole molecule and of the surface's light atoms that it engages. A small imaginary one counts as real, and any under 50 cm⁻¹ is raised to that. Estimated vibrations come from a rule of ours, which turns a gas's rigid motions into soft vibrations and is fitted to calculated ones, so their prefactors are only typical ones. On 919 calculated states, most of them outside that fit, it misses the free energy's thermal part by 12% on average (about 13-fold in a rate at 280 °C), and by far more with bulky ligands, so it's shifted to match a like calculated state where there is one. Every site is taken to cover 0.2 nm², to match the calculated one, to ignore its neighbours and to trap each molecule that strikes it while it's empty. Desorption follows from that by detailed balance. “At once” marks a constant over kT/h, about 10¹³ s⁻¹, where this theory fails and no spread is given. A reaction's rate is how fast an unreacted site is converted for good, if that were its only reaction. A product can fall back until its by-product leaves, or until a further step uses it up, which is assumed to take a second. Only the time that a site spends unreacted is counted, so a rate can exceed that step's. A reaction with no barrier, whose product lies below the bound molecule, is taken straight from the gas, with no wait as that molecule, so its rate is an upper limit. The rate includes the wait for a molecule, so it can't exceed the collisions, and methods that all reach that limit may still differ on the barrier. Tunnelling, other conformers and a weakly bound molecule's free gliding are left out, so the spread isn't the whole error. These are single steps on an ideal face, and not rates of growth.", "celsius": [150, 250, 350, 450], "gas_pressure_Pa": 10, "log10_collisions_with_a_site_per_second": [4.4, 4.3, 4.3, 4.3], "the_whole_molecule": {"vibrations": "calculated", "entropy_of_adsorption_J_per_mol_K_at_250_C_and_1_bar": -187, "desorption": {"log10_prefactor_per_second_at_250_C": 17.9, "arrhenius_activation_energy_eV_at_250_C": {"r²SCAN+rVV10": 0.57, "optB88-vdW": 0.67, "HSE06-D3(BJ)": 0.56, "ωB97M-V": 0.55}, "log10_rate_constant_per_second": {"r²SCAN+rVV10": [11.1, 12.4, "at once", "at once"], "rev-vdW-DF2": [12.3, "at once", "at once", "at once"], "optB88-vdW": [9.8, 11.4, 12.4, 13.1], "HSE06-D3(BJ)": [11.1, 12.4, "at once", "at once"], "ωB97M-V": [11.3, 12.5, "at once", "at once"], "spread": [2.5, null, null, null]}}, "log10_share_of_sites_taken_if_it_did_not_react": {"r²SCAN+rVV10": [-6.7, -8.1, -9.0, -9.6], "rev-vdW-DF2": [-7.9, -9.0, -9.8, -10.3], "optB88-vdW": [-5.4, -7.0, -8.1, -8.9], "HSE06-D3(BJ)": [-6.8, -8.1, -9.0, -9.6], "ωB97M-V": [-6.9, -8.2, -9.1, -9.7], "spread": [2.5, 2.0, 1.7, 1.4]}}, "reactions": [{"equation": "SiMe₃(NMe₂) → SiC₅H₁₅N(H)*, with what it took from the face in brackets", "note": "No barrier was found on the path to its product. By r²SCAN+rVV10 at 150 °C its product mostly falls back, so its rate rests on the assumed further step, and would be higher if that is quicker.", "vibrations": "calculated", "log10_rate_of_first_reaching_its_product_per_site_per_second": {"r²SCAN+rVV10": [4.4, 4.3, 4.2, 3.9], "rev-vdW-DF2": [4.4, 4.2, 3.8, 3.3], "optB88-vdW": [4.4, 4.3, 4.3, 4.2], "HSE06-D3(BJ)": [4.4, 4.3, 4.1, 3.7], "ωB97M-V": [4.4, 4.3, 4.2, 3.8], "spread": [0.0, 0.1, 0.5, 0.9]}, "log10_rate_per_site_per_second_if_it_were_the_only_reaction": {"r²SCAN+rVV10": [-5.3, -7.0, -8.2, -9.0], "rev-vdW-DF2": [-6.7, -8.2, -9.2, -9.8], "optB88-vdW": [-4.0, -6.0, -7.3, -8.3], "HSE06-D3(BJ)": [-5.8, -7.4, -8.5, -9.3], "ωB97M-V": [-5.5, -7.2, -8.4, -9.2], "spread": [2.7, 2.2, 1.9, 1.5]}}, {"equation": "O–H* + SiMe₃(NMe₂) → O–SiMe₃* + HNMe₂", "vibrations": "calculated and estimated", "over_its_transition_state_from_the_bound_molecule": {"log10_prefactor_per_second_at_250_C": 8.8, "log10_rate_constant_per_second": {"r²SCAN+rVV10": [-7.4, -4.3, -2.2, -0.7], "rev-vdW-DF2": [-8.4, -5.1, -2.9, -1.2], "optB88-vdW": [-8.3, -5.0, -2.8, -1.2], "HSE06-D3(BJ)": [-8.4, -5.1, -2.9, -1.3], "ωB97M-V": [-7.9, -4.7, -2.5, -1.0], "spread": [1.0, 0.8, 0.7, 0.6]}}, "log10_rate_per_site_per_second_if_it_were_the_only_reaction": {"r²SCAN+rVV10": [-14.1, -12.3, -11.1, -10.3], "rev-vdW-DF2": [-16.3, -14.1, -12.6, -11.6], "optB88-vdW": [-13.8, -12.1, -10.9, -10.1], "HSE06-D3(BJ)": [-15.2, -13.3, -11.9, -10.9], "ωB97M-V": [-14.7, -12.9, -11.6, -10.7], "spread": [2.5, 2.0, 1.7, 1.5]}}]}, "run_times": ["placing of the adsorbate's starts, by geometry alone: 6 s on 4 vCPUs (AMD EPYC).", "relaxations with a learned potential, and not DFT, 2 runs (154 atoms): 2 to 51 s each on one shared H100.", "anneals by molecular dynamics, and relaxations with a learned potential, and not DFT, 3 runs (144 to 154 atoms): 38 to 64 s each on one shared H100.", "search for poses with the learned potential PET-MAD-S 1.6.0 and D3 (154 atoms): 1,630 s on 16 vCPUs (Intel Xeon).", "r²SCAN+rVV10 relaxation, with the learned potential PET-MAD choosing the steps, 15 runs (132 to 154 atoms): 82 to 428 s each on 16 vCPUs (AMD EPYC, Intel Xeon).", "r²SCAN+rVV10 single point, with a search for lower electronic states, 17 runs (132 to 154 atoms): 136 to 470 s each on 16 vCPUs (AMD EPYC, Intel Xeon).", "r²SCAN+rVV10 relaxation of a molecule in the DFT code, with the learned potential PET-MAD choosing the steps, 2 runs (10 to 22 atoms): 21 to 37 s each on 8 vCPUs (AMD EPYC).", "r²SCAN+rVV10 single point of a molecule in the DFT code, with a search for lower electronic states, 2 runs (10 to 22 atoms): 20 to 38 s each on 8 vCPUs (AMD EPYC).", "search for the step's paths with the learned potential PET-MAD and D3(BJ) (154 atoms): 5,851 s on 16 vCPUs (Intel Xeon).", "first guesses at the step's saddles with the learned potential PET-MAD and D3(BJ) (154 atoms): 314 s on 16 vCPUs (Intel Xeon).", "searches for saddles and their ends with a learned potential, and not DFT, 2 runs (154 atoms): 46 to 459 s each on one shared H100.", "r²SCAN+rVV10 search for saddles and their ends in the DFT code, with the learned potential PET-MAD choosing the steps, 2 runs (154 atoms): 649 to 792 s each on 32 vCPUs (AMD EPYC, Intel Xeon).", "r²SCAN+rVV10 search for saddles and their ends in the DFT code, with the learned potential PET-MAD choosing the steps (154 atoms): 3,108 s on 16 vCPUs (AMD EPYC).", "rev-vdW-DF2 single point of a molecule in the DFT code, with a search for lower electronic states, 2 runs (10 to 22 atoms): 19 to 22 s each on 8 vCPUs (AMD EPYC).", "optB88-vdW single point of a molecule in the DFT code, with a search for lower electronic states, 2 runs (10 to 22 atoms): 19 to 22 s each on 8 vCPUs (AMD EPYC).", "HSE06-D3(BJ) single point of a molecule in the DFT code, with a search for lower electronic states (22 atoms): 11 s on one H200.", "ωB97M-V single point of a molecule in the DFT code, with a search for lower electronic states (22 atoms): 17 s on one H200.", "HSE06-D3(BJ) single point of a molecule in the DFT code, with a search for lower electronic states (10 atoms): 23 s on 8 vCPUs (AMD EPYC).", "ωB97M-V single point of a molecule in the DFT code, with a search for lower electronic states (10 atoms): 61 s on 8 vCPUs (AMD EPYC).", "rev-vdW-DF2 single point, with a search for lower electronic states, 4 runs (132 to 154 atoms): 212 to 359 s each on 16 vCPUs (AMD EPYC, Intel Xeon).", "optB88-vdW single point, with a search for lower electronic states, 4 runs (132 to 154 atoms): 126 to 169 s each on 16 vCPUs (AMD EPYC, Intel Xeon).", "HSE06-D3(BJ) single point, with a search for lower electronic states, 4 runs (132 to 154 atoms): 1,323 to 2,560 s each on 16 vCPUs (AMD EPYC, Intel Xeon).", "a run of the DFT code that needed more memory, 5 runs (132 to 154 atoms): 973 to 3,776 s each on 16 vCPUs (AMD EPYC, Intel Xeon).", "ωB97M-V single point, with a search for lower electronic states, 4 runs (132 to 154 atoms): 1,563 to 2,359 s each on 32 vCPUs (AMD EPYC).", "rev-vdW-DF2 single points on 6 structures in the DFT code, with a search for lower electronic states (154 atoms): 1,365 s on 16 vCPUs (Intel Xeon).", "optB88-vdW single points on 6 structures in the DFT code, with a search for lower electronic states (154 atoms): 2,554 s on 16 vCPUs (Intel Xeon).", "HSE06-D3(BJ) single points on 6 structures in the DFT code, with a search for lower electronic states (154 atoms): 16,885 s on 16 vCPUs (Intel Xeon).", "ωB97M-V single points on 6 structures in the DFT code, with a search for lower electronic states (154 atoms): 17,909 s on 32 vCPUs (Intel Xeon).", "r²SCAN+rVV10 force constants by finite differences in the DFT code, 12 runs (132 to 154 atoms): 349 to 3,662 s each on 16 vCPUs (AMD EPYC, Intel Xeon).", "r²SCAN+rVV10 force constants by finite differences in the DFT code (22 atoms): 930 s on 8 vCPUs (AMD EPYC)."]}